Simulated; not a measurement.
{"formula": "Ca2MgBiN", "space_group": "P4/mmm", "property": "Seebeck coefficient against doping and temperature", "of": {"carriers": "electrons"}, "method": {"name": "Boltzmann equation at a constant relaxation time, on HSE06's bands with spin–orbit coupling, as our own script fitted them to its levels and r²SCAN's", "program": "The DFT code and BoltzTraP2 26.3.1", "known_error": "In our tests on five undoped semimetals at 300 K, it had the wrong sign in two, and missed the measured coefficients by 8 to 79 μV/K, while it gave another, Fe₂VAl, a false gap of about 1 eV. In later tests with the DFT code on ScAs and WSi₂, whose bands overlap by over 1 eV, it had the right signs, and missed their small coefficients by up to 7 μV/K. Our only test on a doped crystal whose bands overlap by over 0.1 eV in r²SCAN was Cu₃SbSe₄, which is really a semiconductor, and there it missed measured coefficients by up to 370 μV/K."}, "notes": ["BoltzTraP2 interpolated the bands from 440 k-points that symmetry leaves distinct, and misses further points near the edges by about 1 meV.", "Each mass is that of one parabolic band with as many electrons and the same conductivity or Seebeck coefficient. Those are of the electrons alone, and count the undoped crystal's own among them.", "The values without an axis are for grains of all orientations side by side.", "While one sign of carrier conducts, the coefficient depends on how the relaxation time changes with energy, and not on its length. The second set of values has scattering in proportion to the density of states, which in doped crystals missed measurements by more, nearly always falling short, and sometimes had the wrong sign. Among undoped semimetals it had the measured sign in CoSi, NbP, NbAs, TaAs and ScAs, but on r²SCAN's bands not in Fe₂VAl.", "Doping only moves the Fermi level in the static crystal's bands, which is crude at 10²¹ per cm³. Phonon drag and polarons are left out, and whether the crystal can be so doped or so heated isn't calculated."], "caution": "Some of these results are doubtful; see the notes after them.", "structure": {"cell": {"a": 4.936, "c": 4.358}, "sites": [["Ca", "2e", 0, 0.5, 0.5], ["Mg", "1a", 0, 0, 0], ["Bi", "1c", 0.5, 0.5, 0], ["N", "1b", 0, 0, 0.5]], "relaxed_in": "r²SCAN", "starting_structure": "a calculated one from the Alexandria database"}, "values": {"net_doping_per_cm3": [1e+18, 1e+19, 1e+20, 1e+21], "seebeck_coefficient_microvolt_per_K": {"300 K": [22, 6, -28, null], "600 K": [11, -2, -57, null], "900 K": [4, -6, -71, null]}, "seebeck_coefficient_with_scattering_by_density_of_states_microvolt_per_K": {"300 K": [-68, -59, 30, null], "600 K": [-46, -40, 26, null], "900 K": [-30, -27, 10, null]}, "seebeck_coefficient_by_axis_microvolt_per_K": {"a": {"300 K": [1, -10, -34, null], "600 K": [-24, -33, -66, null], "900 K": [-47, -53, -88, null]}, "c": {"300 K": [52, 32, -17, null], "600 K": [60, 45, -36, null], "900 K": [71, 61, -32, null]}}, "conductivity_over_relaxation_time_1e18_per_ohm_m_s": {"300 K": [6.4, 6.2, 14, null], "600 K": [8.0, 7.9, 13, null], "900 K": [10, 10, 13, null]}, "conductivity_over_relaxation_time_by_axis_1e18_per_ohm_m_s": {"a": {"300 K": [5.7, 5.8, 14, null], "600 K": [7.0, 7.2, 14, null], "900 K": [8.6, 8.8, 14, null]}, "c": {"300 K": [7.7, 7.0, 13, null], "600 K": [10, 9.5, 12, null], "900 K": [13, 12, 13, null]}}, "undoped_seebeck_coefficient_microvolt_per_K": {"300 K": 23, "600 K": 13, "900 K": 5}, "undoped_seebeck_coefficient_with_scattering_by_density_of_states_microvolt_per_K": {"300 K": -68, "600 K": -47, "900 K": -30}, "undoped_seebeck_coefficient_by_axis_microvolt_per_K": {"a": {"300 K": 2, "600 K": -23, "900 K": -46}, "c": {"300 K": 53, "600 K": 62, "900 K": 72}}, "undoped_conductivity_over_relaxation_time_1e18_per_ohm_m_s": {"300 K": 6.4, "600 K": 8.0, "900 K": 10}, "undoped_conductivity_over_relaxation_time_by_axis_1e18_per_ohm_m_s": {"a": {"300 K": 5.7, "600 K": 6.9, "900 K": 8.5}, "c": {"300 K": 7.8, "600 K": 10, "900 K": 13}}, "undoped_carriers_of_each_sign_per_cm3": {"300 K": 1.6e+19, "600 K": 2.4e+19, "900 K": 3.7e+19}, "fermi_level_above_the_conduction_band_bottom_eV": {"300 K": [0.25, 0.27, 0.48, null], "600 K": [0.27, 0.29, 0.46, null], "900 K": [0.29, 0.3, 0.43, null]}, "conductivity_mass_in_electron_masses": {"300 K": [0.098, 0.1, 0.21, null], "600 K": [0.12, 0.13, 0.22, null], "900 K": [0.16, 0.17, 0.24, null]}, "seebeck_mass_in_electron_masses": {"300 K": [0.1, 0.1, 0.2, null], "600 K": [0.12, 0.13, 0.22, null], "900 K": [0.16, 0.17, 0.25, null]}, "highest_power_factor_over_relaxation_time_1e10_W_per_m_K2_s": {"300 K": 2.2, "600 K": 8.2, "900 K": 17}, "doping_at_that_power_factor_per_cm3": {"300 K": 4e+20, "600 K": 6e+20, "900 K": 6e+20}, "seebeck_coefficient_at_that_power_factor_microvolt_per_K": {"300 K": -27, "600 K": -45, "900 K": -64}, "overlap_of_these_bands_eV": 0.27}, "ground_state": {"method": "r²SCAN", "program": "dft", "energy_above_hull_meV_per_atom": 43, "magnetic_order": "none"}, "notes_on_the_results": {"notes": ["The bands are r²SCAN's, corrected by a fit to HSE06's own levels at 48 k-points. Near the edges the fit misses a point that is left out of it by about 4 meV, on average.", "The bands have an overlap of 0.27 eV, against an overlap of 0.24 eV in r²SCAN with spin–orbit coupling. A narrow gap or an overlap can change much with the method, and these results with it.", "Within 0.3 eV of their bottom, the conduction bands have minima at a point near k = (0, 0, 0.1) (2 valleys). Here k is in the reciprocal axes of the conventional cell. Valleys with a barrier of under 15 meV between them count as one.", "If the real crystal has a gap, even HSE06 may leave it too narrow or closed, since the structure was relaxed without one, which can move the bonds that set it.", "The undoped crystal's own electrons and holes change the coefficient by 10 μV/K or more up to 10¹⁹ per cm³ at 300 K, up to 10¹⁹ at 600 K and up to 10²⁰ at 900 K, and the second set's often at heavier doping and lower temperature too. Those values, of which some even have their sign reversed, hang on the overlap, and on giving electrons and holes the same relaxation time.", "The undoped values hang on the overlap, and the coefficient above all on the assumption that electrons and holes have the same relaxation time. At 300, 600 and 900 K the two sets disagree even in its sign, so the bands alone don't settle it.", "A null Seebeck coefficient at one doping is where the Fermi level would lie over 0.5 eV beyond the overlap, which wasn't calculated.", "The highest power factor is sought among the dopings of 10¹⁷ to 10²¹ per cm³ that give the coefficient the carriers' own sign, and leave the Fermi level within 0.5 eV of the overlap. At 600 and 900 K it is still rising at one of those limits. At 300, 600 and 900 K its coefficient is under 100 μV/K in size, so the carriers' own conduction of heat would leave a poor thermoelectric.", "The remaining notes are on the crystal's structure and ground state.", "The ground state's bands, in r²SCAN, touch or overlap only slightly, and that functional can close a real gap."]}, "run_times": {"this_property": ["r²SCAN+SOC single point with band energies, 3 runs (5 atoms, 180 k-points): from 10 s (bands at 18 k-points) to 40 s (bands at 48 k-points) on 4 vCPUs (Intel Xeon), summing to 66 s.", "r²SCAN+SOC single point with band energies, 3 runs (5 atoms, 180 k-points): from 8 s (bands at 244 k-points) to 12 s (bands at 90 k-points) on 16 vCPUs (Intel Xeon), summing to 31 s.", "Gaussian-process model of a hybrid's correction to the bands, 3 runs: 1 s each on 4 vCPUs (AMD EPYC), summing to 3 s.", "HSE06+SOC single point with band energies, 2 runs (5 atoms, 5×5×5 k-mesh, light settings): 58 s (bands at 12 k-points) and 65 s (bands at 18 k-points) on 16 vCPUs (Intel Xeon).", "BoltzTraP2, band interpolation and Boltzmann transport (5 atoms, 5 bands, 440 irreducible k-points): 13 s on 4 vCPUs (AMD EPYC).", "BoltzTraP2, band interpolation and search for valleys (5 atoms, 5 bands, 440 irreducible k-points): 11 s on 4 vCPUs (AMD EPYC).", "Together these used 47 vCPU-minutes."]}}